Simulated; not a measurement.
{"formula": "BaAu2GeSe3S", "space_group": "P1", "property": "orbital make-up of the electronic states", "method": {"name": "r²SCAN+rVV10, with Löwdin's projections of the states", "program": "our DFT code", "known_error": "In our tests on 61 crystals, our DFT code and VASP agreed within 0.05 eV on a centre and 1 point on a share nine times in ten, but another choice of orbitals often changes a share by 10 to 60% of itself, and typically moves a centre by 0.1 eV, or by 0.3 for an early metal's d and 0.7 for a metal's p."}, "notes": ["Our DFT code projects the states on free atoms' orbitals, made orthogonal by Löwdin's method, and our own script averages over energy, so counts and shares are approximate.", "A shell's centre is the mean energy of the middle 80% of its filled states, over all its element's atoms, and its marks are the means around their 10% and 90% points. Its count includes its share of the bonds, so a formally empty shell has one too.", "Energies are from the valence-band top, and states are counted down to −12 eV, or −17 for Ba 5p, Ge 4s, Ge 4p, Se 4p and S 3p. A shell may have gaps between its marks, so its centre is a mean and needn't be a level. Weight in a distant band can pull a mark far out, and the centre too.", "The shares of the highest filled and the lowest empty state are means over any states that are degenerate with them. Those within 0.3 eV can differ, since a flatter band nearby can outweigh that state.", "The rest of the states lies in shells that aren't named, such as most elements' outer s, or in no orbital, as between the atoms. Most metals' empty p shells aren't projected on, so their neighbours' counts and shares take in part of that weight.", "The empty d shell of Ba is projected on for the shares, and not for the counts.", "The d shell of Ba is wide enough to take in part of the neighbours' states, so its weight in the filled states can be too high.", "These states are calculated without spin–orbit coupling, which would split Au 5d, Ba 5p and Se 4p."], "caution": "The crystal's structure or ground state is in some doubt; see the notes after the results.", "structure": {"cell": {"a": 6.605, "b": 6.539, "c": 6.601, "alpha": 77.55, "beta": 59.74, "gamma": 60.65}, "sites": [["Ba", "1a", 0, 0, 0], ["Au", "1a", 0.4775, 0.3375, 0.6877], ["Au", "1a", 0.5014, 0.6854, 0.3264], ["Ge", "1a", -0.0007, 0.5015, 0.5115], ["Se", "1a", 0.3769, 0.4917, 0.1614], ["Se", "1a", 0.6251, 0.849, 0.5204], ["Se", "1a", 0.9589, 0.1625, 0.5011], ["S", "1a", 0.0226, 0.508, 0.8376]], "relaxed_in": "r²SCAN+rVV10", "starting_structure": "a calculated one from the Open Quantum Materials Database"}, "values": {"filled_shells": {"Ba 5p": {"electrons_per_atom": 6.0, "centre_eV": -13.57, "lower_mark_eV": -14.2, "upper_mark_eV": -13.1}, "Au 5d": {"electrons_per_atom": 9.6, "centre_eV": -3.67, "lower_mark_eV": -5.3, "upper_mark_eV": -2.0}, "Ge 4s": {"electrons_per_atom": 1.3, "centre_eV": -10.47, "lower_mark_eV": -15.1, "upper_mark_eV": -6.7}, "Ge 4p": {"electrons_per_atom": 2.2, "centre_eV": null, "lower_mark_eV": null, "upper_mark_eV": -2.7}, "Se 4p": {"electrons_per_atom": 4.7, "centre_eV": -3.36, "lower_mark_eV": -6.3, "upper_mark_eV": -1.5}, "S 3p": {"electrons_per_atom": 4.8, "centre_eV": -3.69, "lower_mark_eV": -6.6, "upper_mark_eV": -1.6}}, "shares_within_0.3_eV_of_the_valence_band_top_percent": {"Se 4p": 32, "Au 5d": 27, "S 3p": 8, "Ge 4p": 2, "Ba 5d": 1, "the rest": 30}, "shares_within_0.3_eV_of_the_conduction_band_bottom_percent": {"Se 4p": 27, "Ge 4s": 21, "Ba 5d": 20, "S 3p": 8, "Au 5d": 5, "Ge 4p": 1, "the rest": 18}, "shares_of_the_highest_filled_state_percent": {"Se 4p": 31, "Au 5d": 26, "S 3p": 8, "Ge 4p": 1, "the rest": 34}, "shares_of_the_lowest_empty_state_percent": {"Se 4p": 28, "Ge 4s": 25, "Ba 5d": 23, "S 3p": 8, "Au 5d": 6, "the rest": 10}}, "ground_state": {"method": "r²SCAN+rVV10", "program": "our DFT code", "energy_above_hull_meV_per_atom": 25, "magnetic_order": "none"}, "notes_on_the_results": {"notes": ["Part of Ge 4p lies far down, among the s bands, which pull its lower mark down to −14.0 eV, and can pull its centre too, which comes out at −6.69 eV, so neither is given as a value.", "The highest energy at which Ba 5p holds most of the states is −12.93 eV, and the next band begins 4.00 eV above that.", "The remaining notes are on the crystal's structure and ground state.", "At its size, the gap in r²SCAN+rVV10 is typically 20 to 40% too narrow, by our tests, and can be under half the real one."]}, "run_times": {"this_property": ["Our DFT code, r²SCAN+rVV10 single point with density of states, 2 runs (8 atoms, 180 k-points, 1,210-point k-mesh for the density of states): 98 s to 1.7 min each on 16 vCPUs (AMD EPYC).", "Of these, the runs added for the analysis of the shells (methods run: r²SCAN+rVV10) used 26 vCPU-minutes.", "Of these, the runs added for the analysis of the band edges (methods run: r²SCAN+rVV10) used 27 vCPU-minutes.", "A calculation may also rest on runs that weren't added for it."]}}